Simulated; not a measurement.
{"formula": "CdZnSe2", "space_group": "R3m", "property": "point defect", "of": {"defect": "Cd on Zn's site"}, "method": {"name": "HSE06 supercell at one k-point, with the atoms held where r²SCAN+rVV10 left them after a search in PBEsol, and corrected for its size", "program": "VASP 6.6.1, with our DFT code for the band gap and the permittivities, and pydefect 0.10.1 for the correction"}, "notes": ["Charges from +2 to −2 were calculated, in a supercell of 48 atoms whose images lie 11.0 Å apart. There, at one mean-value k-point, away from Γ, VASP relaxed 17 defect structures with PBEsol, and then, with r²SCAN+rVV10, the best at each charge that the defect held. A relaxation stops, often at its first step in the second functional, once it is predicted to gain under 4 meV more in the first or 8 meV in the second, and that gain is counted. One that runs out of steps may have up to 50 meV left. The size correction (after Kumagai and Oba) uses a static permittivity of 9.6 to 10.0 by axis.", "VASP then ran HSE06 on one of the defect's structures and on the perfect cell, with the atoms held. Those are the states that were stable in r²SCAN or might become so, and the hybrid hasn't tested any other charge. The valence-band top is the perfect cell's highest level, moved by r²SCAN's step from its k-point to the true top, and the gap of 1.7 eV is HSE06's by our DFT code.", "An electron that might trap itself beside it wasn't sought. Only the nearest neighbours are listed, so longer bonds may be left out.", "The remaining notes are on the crystal's structure and ground state.", "The gap in r²SCAN+rVV10 is typically 20 to 30% too narrow, by our tests."], "structure": {"cell": {"a": 4.135, "c": 20.51}, "sites": [["Cd", "3a", 0, 0, 0], ["Zn", "3a", 0, 0, 0.4974], ["Se", "3a", 0, 0, 0.1282], ["Se", "3a", 0, 0, 0.6161]], "relaxed_in": "r²SCAN+rVV10", "starting_structure": "a calculated one from the Materials Project"}, "values": {"host_band_gap_eV": 1.73, "stable_charges": [0], "transition_levels": []}, "ground_state": {"method": "r²SCAN+rVV10", "program": "our DFT code", "energy_above_hull_meV_per_atom": 27, "magnetic_order": "none"}, "notes_on_the_results": {"notes": ["The defect is neutral at every Fermi level, with no level found in the gap. No positive state was found to be stable in the gap. No negative state was found to be stable in the gap.", "Counting from the valence-band top, the study from r²SCAN+rVV10's energies, in the same gap, has no level in the gap.", "At a charge of 0, it has 4 Se at 2.60 to 2.65 Å, where Zn had 4 Se at 2.43 to 2.50 Å.", "The remaining notes are on the crystal's structure and ground state.", "Another structure of this formula, one built by analogy in space group I-42d, lies 23 meV per atom below the crystal."], "on_the_method": {"known_error": "This sort of defect wasn't checked systematically, but donors' levels deeper than 0.1 eV were 0.3 eV from measured ones on average, and anion vacancies' 0.5 eV."}}, "run_times": {"this_property": ["Our DFT code, r²SCAN single point, 2 runs (4 atoms): 5 s (108 k-points) and 7 s (392 k-points) on 4 vCPUs (AMD EPYC).", "Our DFT code, r²SCAN single point with band energies, 2 runs (4 atoms, 108 k-points): 4 s (bands at 3 k-points) and 7 s (bands at 68 k-points) on 4 vCPUs (AMD EPYC).", "Our DFT code, HSE06 single point (4 atoms, 196 k-points): 29 s on 16 vCPUs (Intel Xeon).", "Our DFT code, r²SCAN single point with band energies (4 atoms, 196 k-points, bands at 4 k-points): 8 s on 4 vCPUs (Intel Xeon).", "Our DFT code, r²SCAN DFPT Γ-point phonons, permittivity and Born charges with their ground state (4 atoms, 256 k-points, 864-point k-mesh for the density and further k-points of its own for the field's response): 17 s on 16 vCPUs (AMD EPYC).", "pydefect, finite-size charge corrections, 14 runs: 2 to 3 s each on 4 vCPUs (AMD EPYC), summing to 32 s.", "Its runs, timed or not, include those on the perfect crystal, and the semilocal search for the defect's structures."]}}